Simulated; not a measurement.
{"formula": "MgZrIrGa", "space_group": "F-43m", "property": "relaxed structure and formation energy", "method": {"name": "r²SCAN", "program": "dft", "known_error": "On alloys and other crystals with few anions or none in our tests, it missed measured formation enthalpies by 0.05 eV per atom and volumes by 1.5% on average. Its competing phases and elements may have used any of our builds. Put on one zero, their energies agreed within 0.13 meV per atom in nine of ten, but about one magnetic run in fifty ended in another state."}, "notes": ["A learned potential took the relaxation's first steps, and DFT finished it. No distortion of lower symmetry was looked for, except any that an order of spins or orbitals brings, so the crystal may be unstable against one.", "The values with spin–orbit coupling rest on a further run, with no atom moved. All the others leave it out.", "The hull is built from a list of measured and predicted phases of these elements, in the same method. Most of those were relaxed by a learned potential and then loosely by DFT, which in a few left the potential's cell as it was.", "In our tests the cohesive energies of 22 transition metals missed by 0.4 eV per atom on average, and a compound carries its elements' errors in proportion.", "The states at the Fermi level are averaged over about 0.1 eV.", "Our list of phases has no other structure of this formula, so none was compared."], "structure": {"cell": {"a": 6.475}, "sites": [["Mg", "4a", 0, 0, 0], ["Zr", "4b", 0.5, 0.5, 0.5], ["Ir", "4c", 0.25, 0.25, 0.25], ["Ga", "4d", 0.75, 0.75, 0.75]], "relaxed_in": "r²SCAN", "before_relaxation": {"source": "a calculated one from the Open Quantum Materials Database", "space_group": "F-43m", "cell": {"a": 6.514}, "sites": [["Mg", "4a", 0, 0, 0], ["Zr", "4b", 0.5, 0.5, 0.5], ["Ir", "4c", 0.25, 0.25, 0.25], ["Ga", "4d", 0.75, 0.75, 0.75]]}}, "values": {"formation_energy_eV_per_atom": -0.616, "energy_above_hull_meV_per_atom": 95, "cohesive_energy_eV_per_atom": 4.96, "band_gap_eV": 0.0, "states_at_fermi_level_per_eV_per_atom": 0.37, "unenhanced_sommerfeld_coefficient_mJ_per_K2_per_mol_of_atoms": 0.88, "density_g_per_cm3": 9.24, "volume_Å3_per_atom": 16.96, "magnetic_order": "none", "formation_energy_with_spin_orbit_eV_per_atom": -0.609, "band_gap_with_spin_orbit_eV": 0.0, "states_at_fermi_level_with_spin_orbit_per_eV_per_atom": 0.34, "dimensions_of_bonding": 3, "is_polar": false, "nearest_neighbours_Å": {"Mg–Ga": 2.8, "Mg–Ir": 2.8, "Zr–Ir": 2.8}, "neighbours": {"Mg": "4 Ir at 2.80 Å, 4 Ga at 2.80 Å and 6 Zr at 3.24 Å", "Zr": "4 Ir at 2.80 Å, 4 Ga at 2.80 Å and 6 Mg at 3.24 Å", "Ir": "4 Mg at 2.80 Å, 4 Zr at 2.80 Å and 6 Ga at 3.24 Å", "Ga": "4 Mg at 2.80 Å, 4 Zr at 2.80 Å and 6 Ir at 3.24 Å"}, "lowest_mixture_of_other_formulas": [{"formula": "ZrIrGa", "space_group": "P-62m", "share_of_atoms": 0.631, "formation_energy_eV_per_atom": -0.932, "structure_is_by_analogy": true}, {"formula": "Mg44Ir7", "space_group": "F-43m", "share_of_atoms": 0.29, "formation_energy_eV_per_atom": -0.228, "structure_is_from": "the Materials Project"}, {"formula": "ZrGa", "space_group": "I4_1/amd", "share_of_atoms": 0.08, "formation_energy_eV_per_atom": -0.724, "structure_is_from": "the Materials Project"}], "energy_above_that_mixture_meV_per_atom": 95}, "notes_on_the_results": {"notes": ["The formation energy is relative to hcp Mg, ω-Zr (lower in r²SCAN than its usual form), fcc Ir and α-Ga.", "No lower state came from starting with parallel spins."]}, "run_times": {"relaxation_and_ground_state": ["The learned potential PET-MAD, first guess at the structure, which DFT may not use (4 atoms): 10 s on 4 vCPUs (AMD EPYC).", "r²SCAN single point, 4 runs (4 atoms): from 6 s (5×5×5 k-mesh, spin-polarised) to 9 s (8×8×8 k-mesh, spin-polarised, light settings) on 4 vCPUs (Intel Xeon), summing to 30 s.", "r²SCAN relaxation, 2 runs (4 atoms, 4 steps): 9 s (8×8×8 k-mesh) and 26 s (15×15×15 k-mesh) on 4 vCPUs (Intel Xeon).", "r²SCAN single point with band energies (4 atoms, 9×9×9 k-mesh, bands at 108 k-points): 12 s on 4 vCPUs (Intel Xeon).", "r²SCAN single point with density of states (4 atoms, 2,000 k-points): 13 s on 4 vCPUs (Intel Xeon).", "r²SCAN+SOC single point with density of states (4 atoms, 2,000 k-points): 11 s on 16 vCPUs (Intel Xeon).", "Together these used 9.6 vCPU-minutes."]}}